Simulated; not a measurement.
{"formula": "Sc3PdCu2Al3", "space_group": "P-62m", "property": "Bader charges", "method": {"name": "r²SCAN, with Bader's analysis of the density", "program": "our DFT code", "known_error": "In our tests on over 100 crystals, our DFT code's and VASP's mean charges of an element differed by 0.01 e in the median, and by about 0.3 e at most, in perchlorates, where our DFT code's match a calculation with all the electrons."}, "notes": ["A Bader charge is not an oxidation state: in a salt it's usually smaller, and in an alloy it also counts how the atoms share the space.", "Our own script averages the atoms' charges, and gives any maximum of the density on a bond between two like atoms of a non-metal or metalloid to those atoms.", "Electrons between the atoms, as in an electride, count as an atom's unless the density has a maximum there."], "values": {"mean_charges_e": {"Sc": 1.55, "Pd": -3.05, "Cu": -1.92, "Al": 0.75}, "mean_basin_volumes_Å3": {"Sc": 11.5, "Pd": 29.8, "Cu": 23.9, "Al": 13.5}}, "structure": {"cell": {"a": 7.013, "c": 3.579}, "sites": [["Sc", "3f", 0.4116, 0, 0], ["Pd", "1a", 0, 0, 0], ["Cu", "2d", "1/3", "2/3", 0.5], ["Al", "3g", 0.7403, 0, 0.5]], "relaxed_in": "r²SCAN", "starting_structure": "a calculated one from the Open Quantum Materials Database"}, "ground_state": {"method": "r²SCAN", "program": "our DFT code", "energy_above_hull_meV_per_atom": 15, "magnetic_order": "none"}, "run_times": {"this_property": ["Our DFT code, r²SCAN single point with Bader charges (9 atoms, 686 k-points): 32 s on 4 vCPUs (AMD EPYC)."]}}